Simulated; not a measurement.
{"formula": "BaLa2Se4", "space_group": "Cmcm", "property": "phonon spectrum", "method": {"name": "harmonic phonons by finite displacements in r²SCAN+rVV10", "program": "The DFT code for the forces and phonopy 4.13 for the interpolation, with our own scripts for the force constants and sums", "known_error": "In our tests of r²SCAN on insulators without moments, the highest optical frequency at Γ, without any longitudinal shift, was typically 1.3% from the measured one (91 crystals) and the entropy at 298 K 1.2% (62), with nine in ten within about 6 and 4%, but one soft polar mode was 30% too low."}, "notes": ["The force constants are from frozen waves at 6 distinct wavevectors, on a superlattice that is at least 8 Å across.", "The LO–TO splitting is from Born charges and ε∞ found by perturbation theory with r²SCAN.", "The optical frequencies at Γ are without the shift of the longitudinal modes.", "The sums over the modes are given whether or not the crystal survives to each temperature, and leave out anharmonicity and thermal expansion.", "An instability between the calculated wavevectors could be missed, as could a weak one to a uniform strain.", "The Debye temperature is that of a Debye spectrum with the same mean frequency, and can lie far from the usual one, which rests on the sound waves.", "The dispersion's lines are in the reciprocal axes of the conventional cell, and run from Γ up to the wave that doubles the primitive cell. A point with * is interpolated, which is least sure for the lowest branches, and can make a real mode imaginary. At ζ = 0 the longitudinal modes have their shift for that direction. On a superlattice under 10 Å across, a low mode with * can be off by half or more, as one was in our test of HfVGe.", "Wavevectors q are in the reciprocal axes of the conventional cell. After ≡ comes the shortest equivalent one.", "The remaining notes are on the crystal's structure and ground state.", "The gap in r²SCAN+rVV10 is typically 20 to 30% too narrow, by our tests."], "caution": "Some of these results are doubtful; see the notes after them.", "values": {"has_imaginary_modes": null, "highest_frequency_cm-1": 221, "optical_frequencies_at_gamma_cm-1": [9, 32, 46, 55, 57, 57, 64, 66, 72, 73, 74, 74, 88, 100, 102, 108, 108, 116, 124, 126, 128, 129, 129, 131, 132, 132, 132, 133, 134, 138, 142, 154, 155, 159, 161, 171, 181, 192, 206], "highest_longitudinal_frequency_at_gamma_cm-1": 221, "frequencies_at_zone_boundary_cm-1": {"q = (0, 0, 1/2)": [18, 18, 20, 20, 39, 39, 51, 51, 53, 53, 74, 74, 79, 79, 84, 84, 96, 96, 108, 108, 122, 122, 127, 127, 129, 129, 132, 132, 132, 132, 135, 135, 139, 139, 156, 156, 167, 167, 180, 180, 215, 215], "q = (1, 0, 0) ≡ (0, 1, 0)": [21, 35, 37, 37, 44, 47, 53, 54, 54, 55, 56, 57, 62, 65, 82, 86, 104, 105, 107, 107, 113, 121, 123, 127, 127, 129, 131, 131, 133, 134, 138, 138, 144, 145, 152, 156, 169, 172, 195, 196, 196, 198], "q = (1, 0, 1/2) ≡ (0, 1, 1/2)": [25, 25, 36, 36, 45, 45, 54, 54, 55, 55, 60, 60, 64, 64, 88, 88, 97, 97, 107, 107, 114, 114, 125, 125, 128, 128, 131, 131, 134, 134, 138, 138, 152, 152, 159, 159, 167, 167, 184, 184, 204, 204], "q = (1/2, 1/2, 0)": [40, 41, 54, 57, 59, 61, 63, 65, 70, 74, 80, 81, 81, 84, 102, 103, 104, 107, 113, 121, 122, 123, 124, 126, 128, 132, 133, 134, 137, 138, 142, 145, 145, 146, 153, 156, 156, 160, 168, 170, 180, 185], "q = (1/2, 1/2, 1/2)": [41, 41, 56, 56, 59, 59, 66, 66, 72, 72, 80, 80, 82, 82, 102, 102, 105, 105, 114, 114, 121, 121, 127, 127, 131, 131, 134, 134, 137, 137, 144, 144, 148, 148, 154, 154, 161, 161, 163, 163, 185, 185]}, "dispersion_cm-1": {"(ζ, 0, 0)": {"ζ = 0": [0, 0, 0, 9, 32, 46, 55, 57, 58, 64, 66, 72, 73, 74, 74, 88, 100, 102, 108, 109, 116, 124, 126, 128, 129, 131, 131, 132, 132, 133, 134, 138, 142, 154, 155, 159, 161, 171, 181, 192, 206, 206], "ζ = 1/2*": [40, 40, 54, 59, 59, 60, 62, 69, 72, 72, 79, 79, 84, 85, 93, 99, 107, 115, 115, 120, 121, 122, 124, 125, 131, 132, 132, 133, 139, 139, 142, 142, 145, 149, 151, 152, 154, 164, 165, 171, 179, 186], "ζ = 1": [21, 35, 37, 37, 44, 47, 53, 54, 54, 55, 56, 57, 62, 65, 82, 86, 104, 105, 107, 107, 113, 121, 123, 127, 127, 129, 131, 131, 133, 134, 138, 138, 144, 145, 152, 156, 169, 172, 195, 196, 196, 198]}, "(0, ζ, 0)": {"ζ = 0": [0, 0, 0, 9, 32, 46, 57, 57, 57, 64, 66, 72, 73, 74, 74, 88, 100, 103, 108, 108, 116, 124, 126, 128, 129, 129, 131, 132, 132, 133, 134, 135, 142, 154, 155, 159, 161, 171, 181, 192, 205, 206], "ζ = 1/2*": [22, 27, 31, 37, 41, 41, 42, 46, 56, 57, 62, 66, 68, 70, 81, 91, 100, 107, 108, 112, 113, 122, 124, 126, 128, 129, 130, 131, 133, 134, 136, 137, 143, 150, 153, 158, 159, 180, 187, 189, 203, 204], "ζ = 1": [21, 35, 37, 37, 44, 47, 53, 54, 54, 55, 56, 57, 62, 65, 82, 86, 104, 105, 107, 107, 113, 121, 123, 127, 127, 129, 131, 131, 133, 134, 138, 138, 144, 145, 152, 156, 169, 172, 195, 196, 196, 198]}, "(0, 0, ζ)": {"ζ = 0": [0, 0, 0, 20, 32, 46, 55, 57, 57, 66, 70, 72, 73, 74, 74, 89, 100, 102, 108, 108, 116, 124, 126, 129, 129, 131, 131, 132, 132, 132, 133, 134, 138, 143, 154, 159, 161, 170, 171, 192, 206, 221], "ζ = 1/4*": [10, 11, 20, 21, 28, 49, 51, 53, 56, 59, 73, 74, 74, 75, 82, 88, 98, 99, 108, 108, 118, 124, 126, 128, 128, 130, 131, 132, 132, 133, 134, 135, 138, 141, 155, 158, 163, 170, 173, 188, 210, 220], "ζ = 1/2": [18, 18, 20, 20, 39, 39, 51, 51, 53, 53, 74, 74, 79, 79, 84, 84, 96, 96, 108, 108, 122, 122, 127, 127, 129, 129, 132, 132, 132, 132, 135, 135, 139, 139, 156, 156, 167, 167, 180, 180, 215, 215]}}, "density_of_states": {"bin_width_cm-1": 20, "percent_of_modes": [0, 5, 12, 13, 8, 11, 22, 16, 6, 4, 2]}, "mean_frequency_cm-1": 111, "mean_frequency_by_element_cm-1": {"Ba": 80, "La": 109, "Se": 120}, "debye_temperature_of_the_mean_frequency_K": 213, "widest_gap_cm-1": 0, "zero_point_energy_meV_per_atom": 20.7, "vibrational_free_energy_meV_per_atom": {"50 K": 19, "100 K": 13, "200 K": -15, "298 K": -55, "600 K": -220, "1000 K": -500}, "vibrational_entropy_J_per_K_mol_atoms": {"50 K": 7.3, "100 K": 18.6, "200 K": 33.8, "298 K": 43.4, "600 K": 60.5, "1000 K": 73.2}, "isochoric_heat_capacity_J_per_K_mol_atoms": {"50 K": 12.0, "100 K": 19.9, "200 K": 23.5, "298 K": 24.3, "600 K": 24.8, "1000 K": 24.9}, "isochoric_specific_heat_at_298_K_J_per_g_K": 0.232, "mean_on_site_force_constant_N_per_m": {"Ba": 62, "La": 115, "Se": 75}, "rms_displacement_along_one_axis_at_298_K_Å": null, "rms_displacement_along_one_axis_at_0_K_Å": null, "rms_displacement_by_axis_at_298_K_Å": null}, "structure": {"cell": {"a": 4.364, "b": 14.355, "c": 14.494}, "sites": [["Ba", "4c", 0, 0.1124, 0.25], ["La", "8f", 0, 0.3661, 0.0686], ["Se", "4a", 0, 0, 0], ["Se", "4c", 0, 0.4511, 0.25], ["Se", "8f", 0, 0.2688, 0.616]], "relaxed_in": "r²SCAN+rVV10", "starting_structure": "a calculated one from the Alexandria database"}, "ground_state": {"method": "r²SCAN+rVV10", "program": "dft", "energy_above_hull_meV_per_atom": 39, "magnetic_order": "none"}, "notes_on_the_results": {"notes": ["The zone's boundary is listed only where a wave doubles the cell. The softest mode there has 48% of its kinetic energy on Se, 39% on La and 14% on Ba, and moves the atoms mostly along b. Se moves furthest.", "The spectrum has no gap wider than 6 cm⁻¹.", "A mode at Γ or on the zone's boundary is too soft, beside the calculation's noise, to be sure of its frequency or that it's real, so the displacements are unsettled and may be far off, and the sums at 50 to 200 K are less sure than the rest.", "The remaining notes are on the crystal's structure and ground state.", "The crystal lies 39 meV per atom above another structure of this formula, one from the Materials Project in space group I-42d."]}, "run_times": {"this_property": ["r²SCAN+rVV10 single point, 63 runs: from 14 s (14 atoms, 64 k-points) to 87 s (28 atoms, 32 k-points) on 16 vCPUs, summing to 52 min.", "r²SCAN DFPT permittivity and Born charges with their ground state (14 atoms, 40 k-points, further k-points of its own for the field's response): 59 s on 16 vCPUs (Intel Xeon).", "phonopy, phonon spectrum and thermal properties from given force constants (14 atoms): 2 s on 4 vCPUs (AMD EPYC).", "phonopy, phonon density of states from given force constants (14 atoms): 2 s on 4 vCPUs (AMD EPYC).", "phonopy, phonon dispersion from given force constants (14 atoms): 2 s on 4 vCPUs (AMD EPYC).", "Together these used 14 vCPU-hours."]}}